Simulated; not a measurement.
{"formula": "CuVO(SeO3)2", "space_group": "P2_1/c", "property": "magnetic ground state among collinear orders", "method": {"name": "r²SCAN+rVV10", "program": "dft", "known_error": "On insulators without a U in our tests, it told rightly whether a magnet has a net moment or is an antiferromagnet in 124 of 135, missed measured ordered moments by 0.4 μB on average, and gave an order to 9 of 22 that really have none. Its competing phases and elements may have used one too. Put on one zero, their energies agreed within 0.13 meV per atom in nine of ten, but about one magnetic run in fifty ended in another state."}, "notes": ["The moments are spins alone, and a site's is that within a sphere whose radius is about 0.4 of its atom's shortest bond.", "A label such as O4 counts that element's sites, in the structure's order.", "r²SCAN binds monovalent Cu in oxides too weakly against divalent Cu and the metal, by about 0.1 eV for each Cu atom in our test against measurement. So it makes Cu₂O unstable against CuO and Cu, though the real one is stable.", "Without a U, the gap in r²SCAN+rVV10 of a compound with moments on an open d shell can be several times too narrow."], "caution": "Some of these results are doubtful; see the notes after them.", "values": {"magnetic_order": "antiferromagnetic", "kind_of_order_is_decided_in_this_method": true, "net_moment_μB_per_formula_unit": 0.0, "site_moments_μB": {"Cu": [0.64, -0.64], "V": [0.67, -0.67], "O4": [0.04, -0.04], "O6": [0.06, -0.06], "O7": [0.11, -0.11]}, "list_of_orders": [{"order": "the ground state's order (spins opposed in all of the Cu–Cu pairs at 3.02 Å, all of the Cu–V pairs at 3.48 Å, all at 3.99 Å, none at 4.14 Å and none of the V–V pairs at 4.63 Å)", "energy_meV_per_magnetic_atom": -19.0}, {"order": "spins opposed in all of the Cu–Cu pairs at 3.02 Å, all of the Cu–V pairs at 3.48 Å, all at 3.99 Å, none at 4.14 Å and all of the V–V pairs at 4.63 Å", "energy_meV_per_magnetic_atom": -18.7}, {"order": "spins opposed in all of the Cu–Cu pairs at 3.02 Å, all of the Cu–V pairs at 3.48 Å, none at 3.99 Å, all at 4.14 Å and all of the V–V pairs at 4.63 Å", "energy_meV_per_magnetic_atom": -17.5}, {"order": "Cu opposed to V (spins opposed in none of the Cu–Cu pairs at 3.02 Å, all of the Cu–V pairs at 3.48 Å, all at 3.99 Å, all at 4.14 Å and none of the V–V pairs at 4.63 Å)", "energy_meV_per_magnetic_atom": -15.9}, {"order": "parallel spins", "energy_meV_per_magnetic_atom": 0}]}, "structure": {"cell": {"a": 7.865, "b": 8.826, "c": 8.415, "beta": 101.04}, "sites": [["Cu", "4e", 0.1323, 0.1231, 0.4836], ["V", "4e", 0.2005, 0.5068, 0.4454], ["Se", "4e", 0.1771, 0.673, 0.785], ["Se", "4e", 0.383, 0.2305, 0.2506], ["O", "4e", 0.0587, 0.595, 0.6103], ["O", "4e", 0.0822, 0.5923, 0.9325], ["O", "4e", 0.0839, 0.6534, 0.2748], ["O", "4e", 0.2286, 0.181, 0.0787], ["O", "4e", 0.2772, 0.1028, 0.7702], ["O", "4e", 0.3349, 0.1074, 0.3873], ["O", "4e", 0.365, 0.6109, 0.5179]], "relaxed_in": "r²SCAN+rVV10", "starting_structure": "a measured one from the Crystallography Open Database"}, "ground_state": {"method": "r²SCAN+rVV10", "program": "dft", "energy_above_hull_meV_per_atom": 15}, "notes_on_the_results": {"notes": ["By their coarse meshes of k-points, the list's energies can be several meV off.", "Spins are opposed in all of the Cu–Cu pairs at 3.06 Å and in all of the V–V pairs at 3.45 Å.", "This is the lowest state found from 53 collinear starts. The list's distances and energies, per Cu or V atom, are from rougher runs with fewer k-points, on the structure relaxed from parallel spins. With the two compared states relaxed and with the full k-points, this state lies 22 meV per Cu or V atom below parallel spins. The list leaves out further states, from −17.3 up. In the list, the state at 0 is a metal."]}}